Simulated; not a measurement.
{"formula": "MgIn2SnAs4", "space_group": "I-42m", "property": "point defect", "of": {"defect": "Li on Mg's site"}, "method": {"name": "r²SCAN+rVV10 supercell at one k-point, searched from several starting structures in PBEsol, corrected for its size, and set against HSE06's band edges", "program": "VASP 6.6.1, with our DFT code for the band edges and the permittivity, and pydefect 0.10.1 for the correction", "known_error": "Twenty-four acceptors' levels were 0.26 eV from measured ones on average, and mostly too deep; formation energies were 0.5 eV off for Schottky and Frenkel pairs, nearly all in halides, and a like calculation of neutral oxygen vacancies was 0.8 eV off."}, "notes": ["Charges from +1 to −1 were calculated, in a supercell of 48 atoms whose images lie 11.3 Å apart. There, at one mean-value k-point, away from Γ, VASP relaxed eight defect structures with PBEsol, and then, with r²SCAN+rVV10, the best at each charge that the defect held. A relaxation stops, often at its first step in the second functional, once it is predicted to gain under 4 meV more in the first or 8 meV in the second, and that gain is counted. One that runs out of steps may have up to 50 meV left. The size correction (after Kumagai and Oba) uses a static permittivity of 13.5 to 13.7 by axis.", "Only the nearest neighbours are listed, so longer bonds may be left out."], "caution": "The crystal's structure or ground state is in some doubt; see the notes after the results.", "structure": {"cell": {"a": 6.075, "c": 12.02}, "sites": [["Mg", "2a", 0, 0, 0], ["In", "4d", 0, 0.5, 0.25], ["Sn", "2b", 0, 0, 0.5], ["As", "8i", 0.2493, 0.2493, 0.1229]], "relaxed_in": "r²SCAN+rVV10", "starting_structure": "a calculated one, made by putting other elements into a structure from the Materials Project or the Crystallography Open Database and relaxing it with the learned potential PET-OMat"}, "values": {"host_band_gap_eV": 0.92, "stable_charges": [0, -1], "transition_levels": [{"charges": "0/-1", "above_valence_band_eV": 0.03, "below_conduction_band_eV": 0.89, "kind": "shallow acceptor"}], "formation_energy_with_fermi_level_at_valence_band_top_eV": {"0": 1.04, "-1": 1.07}, "formation_energy_with_fermi_level_in_mid_gap_eV": 0.61, "growth_for_these_energies": {"favours_the_defect": "most", "chemical_potentials_from_elements_at_0_K_eV": {"Li": -1.23, "Mg": -1.4}, "in_equilibrium_with": ["solid InAs from the Materials Project", "solid SnAs from the Materials Project", "solid SnAs₃ (structure by analogy)", "solid LiMgAs from the Materials Project"]}}, "ground_state": {"method": "r²SCAN+rVV10", "program": "our DFT code", "energy_above_hull_meV_per_atom": 0, "magnetic_order": "none"}, "notes_on_the_results": {"notes": ["Aligned by the mean electrostatic potential, HSE06's valence-band top lies 0.16 eV below r²SCAN+rVV10's, and its conduction-band bottom 0.13 eV above r²SCAN+rVV10's, whose gap is 0.63 eV with the supercell's settings. These values leave out spin–orbit coupling, which narrows the ground state's gap by 0.10 eV. Unless it is said below, a deep level stays put while those edges move, so its depth changes by that edge's shift.", "The level (0/−1) is shallow: no deeper state of its hole was found by a search that began in PBEsol, and a hydrogen-like model with a calculated band mass of 0.39 free-electron masses binds it by roughly 0.029 eV.", "At a charge of −1, it has 4 As at 2.49 Å, where Mg had 4 As at 2.60 Å.", "The remaining notes are on the crystal's structure and ground state.", "At its size, the gap in r²SCAN+rVV10 is typically 20 to 40% too narrow, by our tests, and can be under half the real one."]}, "run_times": {"this_property": ["Our DFT code, r²SCAN single point, 2 runs (8 atoms): 7 s (75 k-points) and 7 s (200 k-points) on 4 vCPUs.", "Our DFT code, r²SCAN single point with band energies, 3 runs (8 atoms): from 8 s (5×5×5 k-mesh, bands at 3 k-points) to 20 s (5×5×5 k-mesh, bands at 70 k-points) on 4 vCPUs, summing to 36 s.", "Our DFT code, HSE06 single point (8 atoms, 75 k-points): 20 s on 16 vCPUs (AMD EPYC).", "Our DFT code, r²SCAN DFPT Γ-point phonons, permittivity and Born charges with their ground state (8 atoms, 200 k-points, further k-points of its own for the field's response): 6 s on one H100 GPU.", "pydefect, finite-size charge corrections, 7 runs: 2 s each on 4 vCPUs (AMD EPYC), summing to 14 s.", "Its runs, timed or not, include those on the perfect crystal, and any on an element, but not those behind its hull of competing phases."]}}